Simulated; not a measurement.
{"formula": "La3Rh2Pt7", "space_group": "R-3m", "property": "relaxed structure and formation energy", "method": {"name": "r²SCAN", "program": "our DFT code", "known_error": "On alloys and other crystals with few anions or none in our tests, it missed measured formation enthalpies by 0.05 eV per atom and volumes by 1.5% on average. Its competing phases and elements may have used any of our builds. Put on one zero, their energies agreed within 0.13 meV per atom in nine of ten, but about one magnetic run in fifty ended in another state."}, "notes": ["A learned potential took the relaxation's first steps, and DFT finished it. No distortion of lower symmetry was looked for, except any that an order of spins or orbitals brings, so the crystal may be unstable against one.", "The values with spin–orbit coupling rest on a further run, with no atom moved. All the others leave it out. In our tests on six compounds, our DFT code and VASP differed by 0.01 eV per atom on average in the coupling's effect on the formation energy.", "The hull is built from a list of measured and predicted phases of these elements, in the same method. Most of those were relaxed by a learned potential and then loosely by DFT, which in a few left the potential's cell as it was.", "In our tests the cohesive energies of 22 transition metals missed by 0.4 eV per atom on average, and a compound carries its elements' errors in proportion.", "The states at the Fermi level are averaged over about 0.1 eV.", "A label such as La1 counts that element's sites, in the structure's order.", "The formation energy is relative to double hcp La, fcc Rh and fcc Pt.", "Our list of phases has no other structure of this formula, so none was compared."], "values": {"formation_energy_eV_per_atom": -0.934, "energy_above_hull_meV_per_atom": 15, "cohesive_energy_eV_per_atom": 6.14, "band_gap_eV": 0.0, "states_at_fermi_level_per_eV_per_atom": 0.66, "unenhanced_sommerfeld_coefficient_mJ_per_K2_per_mol_of_atoms": 1.55, "density_g_per_cm3": 14.45, "volume_Å3_per_atom": 19.04, "magnetic_order": "none", "formation_energy_with_spin_orbit_eV_per_atom": -0.917, "band_gap_with_spin_orbit_eV": 0.0, "states_at_fermi_level_with_spin_orbit_per_eV_per_atom": 0.66, "dimensions_of_bonding": 3, "is_polar": false, "nearest_neighbours_Å": {"Rh–Pt": 2.66, "Pt–Pt": 2.7, "La–Pt": 3.12, "La–Rh": 3.14}, "neighbours": {"La1": "6 Rh at 3.14 Å, 12 Pt at 3.49 Å and 2 La at 3.71 Å", "La2": "12 Pt (6 at 3.12, 3 at 3.23 and 3 at 3.40 Å) and 4 La (3 at 3.48 and 1 at 3.71 Å)", "Rh": "6 Pt (3 at 2.66 and 3 at 2.72 Å), 3 La at 3.14 Å and 3 Rh at 3.14 Å", "Pt1": "6 Pt at 2.77 Å and 6 La at 3.23 Å [icosahedron]", "Pt2": "2 Rh at 2.66 and 2.72 Å, 5 Pt (2 at 2.70, 2 at 2.74 and 1 at 2.77 Å) and 5 La (2 at 3.12, 1 at 3.40 and 2 at 3.49 Å) [icosahedron]"}, "lowest_mixture_of_other_formulas": [{"formula": "La7Pt16", "space_group": "I-42m", "share_of_atoms": 0.431, "formation_energy_eV_per_atom": -1.148, "structure_is_by_analogy": true}, {"formula": "La2Rh3Pt4", "space_group": "P1", "share_of_atoms": 0.431, "formation_energy_eV_per_atom": -0.808, "structure_is_from": "our own calculations"}, {"formula": "LaRhPt4", "space_group": "Cmmm", "share_of_atoms": 0.138, "formation_energy_eV_per_atom": -0.764, "structure_is_by_analogy": true}], "energy_above_that_mixture_meV_per_atom": 15}, "structure": {"cell": {"a": 5.44, "c": 26.747}, "sites": [["La", "3a", 0, 0, 0], ["La", "6c", 0, 0, 0.1387], ["Rh", "6c", 0, 0, 0.3323], ["Pt", "3b", 0, 0, 0.5], ["Pt", "18h", 0.1653, 0.8347, 0.2516]], "relaxed_in": "r²SCAN", "before_relaxation": {"source": "a calculated one from the Alexandria database", "space_group": "R-3m", "cell": {"a": 5.472, "c": 26.898}, "sites": [["La", "3a", 0, 0, 0], ["La", "6c", 0, 0, 0.1388], ["Rh", "6c", 0, 0, 0.3321], ["Pt", "3b", 0, 0, 0.5], ["Pt", "18h", 0.1652, 0.8348, 0.251]]}}, "notes_on_the_results": {"notes": ["The relaxed crystal is itself among the listed phases, one from Alexandria.", "No lower state came from starting with parallel or opposed spins."]}, "run_times": {"relaxation_and_ground_state": ["The learned potential PET-MAD, first guess at the structure, which DFT may not use (12 atoms): 17 s on 4 vCPUs (AMD EPYC).", "Our DFT code, r²SCAN single point, 8 runs (12 atoms): from 10 s (196 k-points, light settings) to 37 s (196 k-points, spin-polarised, light settings) on 4 vCPUs (AMD EPYC), summing to 2.8 min.", "Our DFT code, r²SCAN single point, 3 runs (24 atoms, spin-polarised, light settings): from 18 s (98 k-points) to 34 s (100 k-points) on 16 vCPUs (AMD EPYC), summing to 82 s.", "Our DFT code, r²SCAN relaxation (12 atoms, 196 k-points, 5 steps): 11 s on 16 vCPUs (AMD EPYC).", "Our DFT code, r²SCAN single point with band energies (12 atoms, 196 k-points, bands at 98 k-points): 12 s on 16 vCPUs (AMD EPYC).", "Our DFT code, r²SCAN single point with density of states (12 atoms, 108 k-points, 864-point k-mesh for the density of states): 11 s on 16 vCPUs (AMD EPYC).", "Our DFT code, r²SCAN+SOC single point with density of states (12 atoms, 108 k-points, 864-point k-mesh for the density of states): 32 s on 16 vCPUs (AMD EPYC).", "Together these used 52 vCPU-minutes."]}}